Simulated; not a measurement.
{"material": "amorphous Ca₀.₇Ti₀.₃O₀.₇₉N₀.₃₄ on GaN", "family": "amorphous insulators on GaN and silicon carbide", "design": {"channel": "GaN", "host": "Ca", "guest": "Ti", "share": 0.3, "nitrogen": 0.3}, "what": "one periodic stack of amorphous Ca₀.₇Ti₀.₃O₀.₇₉N₀.₃₄ and GaN(0001), with two interfaces", "formula": "Ca40Ga120Ti17H18N142O50", "method": "Quenched from the melt with the learned potential PET-MAD, and partly relaxed in r²SCAN with the channel's inner planes held. The barriers use this stack's line-up, HSE06 edges for the channel, and dielectric-dependent PBE0 edges for the vibrating glass. The channel is two mirrored halves, whose backs are capped with hydrogen and face each other across a gap.", "check_against_measurements": {"summary": "Barriers for holes were compared with 18 photoemission values from three groups, mostly of simple oxides on GaN. A change of insulator within one group's values was 0.63 eV off, against 1.03 eV for predicting no change, but among the metal oxides alone it was hardly better than predicting no change. Barriers for electrons failed the same check (1.6 eV off, no better than no change), and oxynitrides, the interface's own dipole and the other properties are unchecked.", "properties": {"barrier for holes": {"bar": "missed, with an error in a change of 0.63 eV, where 0.5 was allowed and predicting no change gives 1.03", "least_change_taken_as_resolved": "0.65 eV"}}, "failed": {"barrier for electrons": "an error in a change of 1.63 eV, against a bar of 0.50 and 1.60 for predicting no change"}}, "known_limit": "Against 12 measured cases on GaN and SiC, ten of this method's conduction edges were within about 0.8 eV, as often high as low. MgO's was about 3 eV too low, and that of an oxide of Al and Ti 1.5 eV too high. So a change in the barrier for electrons between insulators was no better than predicting none.", "caveats": ["By our own rule, a cell is partly crystallised if its cations' strongest Bragg peak is over half a perfect crystal's. Glassy ones have 0.15 to 0.4 of it, and some lie between.", "The hybrid's gaps of these glasses can miss those of real films by about 2 eV either way. Silica's is 9.9 eV against a measured 8.9 (Afanas'ev and Stesmans, 2000), and MgO's barriers on GaN are 2.3 eV for holes and 0.1 for electrons, against a measured 1.2 and 2.8 (Supardan and colleagues, 2019)."], "quench_ps": 13.8, "partly_crystallised": false, "strongest_bragg_peak_of_the_cations": 0.271, "barriers_ev": {"electrons": 0.765, "holes": 0.244}, "r2scan_gap_at_one_k_point_ev": 1.903, "largest_force_left_ev_angstrom": 0.097, "structure_from_learned_potential": {"lattice_angstrom": [[9.567, 5.524, 0.0], [-9.567, 5.524, 0.0], [0.0, 0.0, 50.488]], "sites_fractional": [["Ga", 0.0074, 0.4882, 0.5571], ["Ga", 0.1747, 0.8407, 0.5558], ["Ga", 0.9791, 0.9866, 0.5563], ["Ga", 0.1525, 0.3402, 0.5586], ["Ga", 0.3297, 0.6685, 0.5584], ["Ga", 0.3426, 0.1807, 0.558], ["Ga", 0.5167, 0.5264, 0.5569], ["Ga", 0.6605, 0.8159, 0.558], ["Ga", 0.5142, 0.0019, 0.5572], ["Ga", 0.6722, 0.3419, 0.5553], ["Ga", 0.8438, 0.6656, 0.5554], ["Ga", 0.8285, 0.166, 0.5459], ["N", 0.1661, 0.6675, 0.5441], ["N", 0.346, 0.0107, 0.5447], ["N", 0.159, 0.1667, 0.5477], ["N", 0.333, 0.5015, 0.5458], ["N", 0.499, 0.8282, 0.5443], ["N", 0.5047, 0.3481, 0.5441], ["N", 0.6822, 0.6712, 0.5405], ["N", 0.819, 0.9926, 0.5424], ["N", 0.6641, 0.1712, 0.5413], ["N", 0.8462, 0.5005, 0.5433], ["N", 0.0064, 0.8369, 0.5429], ["N", 0.9962, 0.3268, 0.5387], ["Ga", 0.1667, 0.6668, 0.505], ["Ga", 0.3354, 0.0019, 0.5053], ["Ga", 0.1655, 0.1671, 0.5061], ["Ga", 0.3336, 0.5004, 0.5056], ["Ga", 0.4998, 0.8322, 0.5052], ["Ga", 0.5003, 0.3358, 0.505], ["Ga", 0.6683, 0.6668, 0.5033], ["Ga", 0.8315, 0.9963, 0.5033], ["Ga", 0.6635, 0.167, 0.5029], ["Ga", 0.8357, 0.5003, 0.5047], ["Ga", 0.0007, 0.8331, 0.5044], ["Ga", 0.0017, 0.335, 0.5016], ["N", 0.0, 0.5, 0.4916], ["N", 0.1667, 0.8333, 0.4916], ["N", 0.0, 0.0, 0.4916], ["N", 0.1667, 0.3333, 0.4916], ["N", 0.3333, 0.6667, 0.4916], ["N", 0.3333, 0.1667, 0.4916], ["N", 0.5, 0.5, 0.4916], ["N", 0.6667, 0.8333, 0.4916], ["N", 0.5, 0.0, 0.4916], ["N", 0.6667, 0.3333, 0.4916], ["N", 0.8333, 0.6667, 0.4916], ["N", 0.8333, 0.1667, 0.4916], ["Ga", 0.0, 0.5, 0.4528], ["Ga", 0.1667, 0.8333, 0.4528], ["Ga", 0.0, 0.0, 0.4528], ["Ga", 0.1667, 0.3333, 0.4528], ["Ga", 0.3333, 0.6667, 0.4528], ["Ga", 0.3333, 0.1667, 0.4528], ["Ga", 0.5, 0.5, 0.4528], ["Ga", 0.6667, 0.8333, 0.4528], ["Ga", 0.5, 0.0, 0.4528], ["Ga", 0.6667, 0.3333, 0.4528], ["Ga", 0.8333, 0.6667, 0.4528], ["Ga", 0.8333, 0.1667, 0.4528], ["N", 0.1667, 0.6667, 0.4402], ["N", 0.3333, 1.0, 0.4402], ["N", 0.1667, 0.1667, 0.4402], ["N", 0.3333, 0.5, 0.4402], ["N", 0.5, 0.8333, 0.4402], ["N", 0.5, 0.3333, 0.4402], ["N", 0.6667, 0.6667, 0.4402], ["N", 0.8333, 1.0, 0.4402], ["N", 0.6667, 0.1667, 0.4402], ["N", 0.8333, 0.5, 0.4402], ["N", 0.0, 0.8333, 0.4402], ["N", 1.0, 0.3333, 0.4402], ["Ga", 0.1667, 0.6667, 0.4014], ["Ga", 0.3333, 1.0, 0.4014], ["Ga", 0.1667, 0.1667, 0.4014], ["Ga", 0.3333, 0.5, 0.4014], ["Ga", 0.5, 0.8333, 0.4014], ["Ga", 0.5, 0.3333, 0.4014], ["Ga", 0.6667, 0.6667, 0.4014], ["Ga", 0.8333, 1.0, 0.4014], ["Ga", 0.6667, 0.1667, 0.4014], ["Ga", 0.8333, 0.5, 0.4014], ["Ga", 0.0, 0.8333, 0.4014], ["Ga", 1.0, 0.3333, 0.4014], ["N", 0.0, 0.5, 0.3887], ["N", 0.1667, 0.8333, 0.3887], ["N", 0.0, 0.0, 0.3887], ["N", 0.1667, 0.3333, 0.3887], ["N", 0.3333, 0.6667, 0.3887], ["N", 0.3333, 0.1667, 0.3887], ["N", 0.5, 0.5, 0.3887], ["N", 0.6667, 0.8333, 0.3887], ["N", 0.5, 0.0, 0.3887], ["N", 0.6667, 0.3333, 0.3887], ["N", 0.8333, 0.6667, 0.3887], ["N", 0.8333, 0.1667, 0.3887], ["Ga", 0.0, 0.5, 0.35], ["Ga", 0.1667, 0.8333, 0.35], ["Ga", 0.0, 0.0, 0.35], ["Ga", 0.1667, 0.3333, 0.35], ["Ga", 0.3333, 0.6667, 0.35], ["Ga", 0.3333, 0.1667, 0.35], ["Ga", 0.5, 0.5, 0.35], ["Ga", 0.6667, 0.8333, 0.35], ["Ga", 0.5, 0.0, 0.35], ["Ga", 0.6667, 0.3333, 0.35], ["Ga", 0.8333, 0.6667, 0.35], ["Ga", 0.8333, 0.1667, 0.35], ["N", 0.1667, 0.6667, 0.3373], ["N", 0.3333, 1.0, 0.3373], ["N", 0.1667, 0.1667, 0.3373], ["N", 0.3333, 0.5, 0.3373], ["N", 0.5, 0.8333, 0.3373], ["N", 0.5, 0.3333, 0.3373], ["N", 0.6667, 0.6667, 0.3373], ["N", 0.8333, 1.0, 0.3373], ["N", 0.6667, 0.1667, 0.3373], ["N", 0.8333, 0.5, 0.3373], ["N", 0.0, 0.8333, 0.3373], ["N", 1.0, 0.3333, 0.3373], ["H", 0.3333, 1.0, 0.3171], ["H", 0.1667, 0.1667, 0.3171], ["H", 0.3333, 0.5, 0.3171], ["H", 0.5, 0.8333, 0.3171], ["H", 0.6667, 0.6667, 0.3171], ["H", 0.6667, 0.1667, 0.3171], ["H", 0.8333, 0.5, 0.3171], ["H", 0.0, 0.8333, 0.3171], ["H", 1.0, 0.3333, 0.3171], ["Ga", 0.0107, 0.502, 0.9992], ["Ga", 0.1582, 0.8337, 0.9977], ["Ga", 0.9998, 0.017, 0.9989], ["Ga", 0.1504, 0.3089, 0.9988], ["Ga", 0.3417, 0.6629, 0.9961], ["Ga", 0.3411, 0.1724, 0.9979], ["Ga", 0.5187, 0.5063, 0.0014], ["Ga", 0.6771, 0.8365, 0.0035], ["Ga", 0.5067, 0.9974, 0.0001], ["Ga", 0.6766, 0.3301, 0.9989], ["Ga", 0.8119, 0.6512, 0.0037], ["Ga", 0.8554, 0.1671, 0.9987], ["N", 0.1748, 0.6717, 0.0103], ["N", 0.3353, 0.9996, 0.0102], ["N", 0.1762, 0.1621, 0.0139], ["N", 0.3334, 0.488, 0.009], ["N", 0.5014, 0.8278, 0.0128], ["N", 0.511, 0.3333, 0.0121], ["N", 0.6631, 0.67, 0.0176], ["N", 0.8352, 0.0015, 0.0155], ["N", 0.6786, 0.1657, 0.0113], ["N", 0.8407, 0.4987, 0.0121], ["N", 0.9873, 0.8322, 0.0104], ["N", 0.0059, 0.3399, 0.014], ["Ga", 0.1685, 0.6677, 0.0501], ["Ga", 0.3334, 0.0002, 0.0501], ["Ga", 0.168, 0.1662, 0.0516], ["Ga", 0.3325, 0.4982, 0.0499], ["Ga", 0.4994, 0.832, 0.0513], ["Ga", 0.5009, 0.3324, 0.0511], ["Ga", 0.666, 0.6673, 0.0544], ["Ga", 0.834, 0.0008, 0.0528], ["Ga", 0.6691, 0.1664, 0.0506], ["Ga", 0.8346, 0.4987, 0.0514], ["Ga", 0.9987, 0.8347, 0.0504], ["Ga", 0.0004, 0.3339, 0.0518], ["N", 0.0, 0.5, 0.0641], ["N", 0.1667, 0.8333, 0.0641], ["N", 0.0, 0.0, 0.0641], ["N", 0.1667, 0.3333, 0.0641], ["N", 0.3333, 0.6667, 0.0641], ["N", 0.3333, 0.1667, 0.0641], ["N", 0.5, 0.5, 0.0641], ["N", 0.6667, 0.8333, 0.0641], ["N", 0.5, 0.0, 0.0641], ["N", 0.6667, 0.3333, 0.0641], ["N", 0.8333, 0.6667, 0.0641], ["N", 0.8333, 0.1667, 0.0641], ["Ga", 0.0, 0.5, 0.1029], ["Ga", 0.1667, 0.8333, 0.1029], ["Ga", 0.0, 0.0, 0.1029], ["Ga", 0.1667, 0.3333, 0.1029], ["Ga", 0.3333, 0.6667, 0.1029], ["Ga", 0.3333, 0.1667, 0.1029], ["Ga", 0.5, 0.5, 0.1029], ["Ga", 0.6667, 0.8333, 0.1029], ["Ga", 0.5, 0.0, 0.1029], ["Ga", 0.6667, 0.3333, 0.1029], ["Ga", 0.8333, 0.6667, 0.1029], ["Ga", 0.8333, 0.1667, 0.1029], ["N", 0.1667, 0.6667, 0.1156], ["N", 0.3333, 1.0, 0.1156], ["N", 0.1667, 0.1667, 0.1156], ["N", 0.3333, 0.5, 0.1156], ["N", 0.5, 0.8333, 0.1156], ["N", 0.5, 0.3333, 0.1156], ["N", 0.6667, 0.6667, 0.1156], ["N", 0.8333, 1.0, 0.1156], ["N", 0.6667, 0.1667, 0.1156], ["N", 0.8333, 0.5, 0.1156], ["N", 0.0, 0.8333, 0.1156], ["N", 1.0, 0.3333, 0.1156], ["Ga", 0.1667, 0.6667, 0.1543], ["Ga", 0.3333, 1.0, 0.1543], ["Ga", 0.1667, 0.1667, 0.1543], ["Ga", 0.3333, 0.5, 0.1543], ["Ga", 0.5, 0.8333, 0.1543], ["Ga", 0.5, 0.3333, 0.1543], ["Ga", 0.6667, 0.6667, 0.1543], ["Ga", 0.8333, 1.0, 0.1543], ["Ga", 0.6667, 0.1667, 0.1543], ["Ga", 0.8333, 0.5, 0.1543], ["Ga", 0.0, 0.8333, 0.1543], ["Ga", 1.0, 0.3333, 0.1543], ["N", 0.0, 0.5, 0.167], ["N", 0.1667, 0.8333, 0.167], ["N", 0.0, 0.0, 0.167], ["N", 0.1667, 0.3333, 0.167], ["N", 0.3333, 0.6667, 0.167], ["N", 0.3333, 0.1667, 0.167], ["N", 0.5, 0.5, 0.167], ["N", 0.6667, 0.8333, 0.167], ["N", 0.5, 0.0, 0.167], ["N", 0.6667, 0.3333, 0.167], ["N", 0.8333, 0.6667, 0.167], ["N", 0.8333, 0.1667, 0.167], ["Ga", 0.0, 0.5, 0.2058], ["Ga", 0.1667, 0.8333, 0.2058], ["Ga", 0.0, 0.0, 0.2058], ["Ga", 0.1667, 0.3333, 0.2058], ["Ga", 0.3333, 0.6667, 0.2058], ["Ga", 0.3333, 0.1667, 0.2058], ["Ga", 0.5, 0.5, 0.2058], ["Ga", 0.6667, 0.8333, 0.2058], ["Ga", 0.5, 0.0, 0.2058], ["Ga", 0.6667, 0.3333, 0.2058], ["Ga", 0.8333, 0.6667, 0.2058], ["Ga", 0.8333, 0.1667, 0.2058], ["N", 0.1667, 0.6667, 0.2184], ["N", 0.3333, 1.0, 0.2184], ["N", 0.1667, 0.1667, 0.2184], ["N", 0.3333, 0.5, 0.2184], ["N", 0.5, 0.8333, 0.2184], ["N", 0.5, 0.3333, 0.2184], ["N", 0.6667, 0.6667, 0.2184], ["N", 0.8333, 1.0, 0.2184], ["N", 0.6667, 0.1667, 0.2184], ["N", 0.8333, 0.5, 0.2184], ["N", 0.0, 0.8333, 0.2184], ["N", 1.0, 0.3333, 0.2184], ["H", 0.3333, 1.0, 0.2386], ["H", 0.1667, 0.1667, 0.2386], ["H", 0.3333, 0.5, 0.2386], ["H", 0.5, 0.8333, 0.2386], ["H", 0.6667, 0.6667, 0.2386], ["H", 0.6667, 0.1667, 0.2386], ["H", 0.8333, 0.5, 0.2386], ["H", 0.0, 0.8333, 0.2386], ["H", 1.0, 0.3333, 0.2386], ["Ca", 0.0682, 0.0318, 0.7151], ["O", 0.3559, 0.2077, 0.5946], ["Ca", 0.2812, 0.677, 0.7616], ["N", 0.609, 0.884, 0.919], ["Ti", 0.1492, 0.8089, 0.7277], ["Ca", 0.5117, 0.8205, 0.6162], ["O", 0.491, 0.2285, 0.6958], ["Ca", 0.7624, 0.2765, 0.8728], ["N", 0.6691, 0.5871, 0.7684], ["Ti", 0.5581, 0.8325, 0.9527], ["O", 0.6378, 0.6688, 0.8285], ["Ca", 0.8325, 0.0962, 0.6117], ["N", 0.803, 0.9111, 0.7936], ["O", 0.7321, 0.4677, 0.8703], ["N", 0.5408, 0.2994, 0.8094], ["Ca", 0.6658, 0.9622, 0.7632], ["Ti", 0.1738, 0.5288, 0.616], ["N", 0.2524, 0.445, 0.6378], ["N", 0.0709, 0.4102, 0.5869], ["O", 0.8055, 0.141, 0.7336], ["O", 0.4341, 0.4486, 0.9122], ["N", 0.4051, 0.7323, 0.8565], ["Ca", 0.8054, 0.9099, 0.8411], ["O", 0.8248, 0.2645, 0.9178], ["Ca", 0.2079, 0.7193, 0.9382], ["O", 0.7946, 0.2812, 0.826], ["O", 0.1231, 0.1937, 0.749], ["N", 0.0921, 0.6287, 0.6337], ["Ca", 0.1388, 0.0479, 0.6051], ["O", 0.1003, 0.8532, 0.6959], ["Ca", 0.9665, 0.9508, 0.6551], ["Ca", 0.3343, 0.0093, 0.7723], ["Ca", 0.1694, 0.3048, 0.8727], ["O", 0.0191, 0.4786, 0.9617], ["O", 0.6831, 0.3428, 0.5905], ["O", 0.8665, 0.9455, 0.6932], ["Ca", 0.9162, 0.6705, 0.8859], ["O", 0.722, 0.844, 0.9672], ["O", 0.5913, 0.0131, 0.591], ["Ca", 0.489, 0.3292, 0.8798], ["O", 0.4527, 0.2638, 0.7489], ["N", 0.602, 0.8538, 0.7137], ["O", 0.2227, 0.0748, 0.8075], ["O", 0.9605, 0.8502, 0.8546], ["Ca", 0.3617, 0.3297, 0.7123], ["Ca", 0.0078, 0.4501, 0.8126], ["O", 0.0673, 0.617, 0.7358], ["N", 0.0017, 0.1634, 0.973], ["O", 0.0831, 0.8898, 0.7526], ["O", 0.7887, 0.2533, 0.6347], ["O", 0.2644, 0.8123, 0.7966], ["O", 0.3606, 0.381, 0.7914], ["O", 0.8218, 0.7027, 0.645], ["Ti", 0.033, 0.9912, 0.8818], ["N", 0.8992, 0.933, 0.5916], ["Ca", 0.2025, 0.0239, 0.9357], ["O", 0.3092, 0.6836, 0.5958], ["O", 0.6727, 0.5618, 0.9737], ["O", 0.2341, 0.558, 0.9014], ["N", 0.7246, 0.3547, 0.7696], ["Ca", 0.9751, 0.6602, 0.6703], ["N", 0.9658, 0.8969, 0.9137], ["O", 0.8657, 0.5565, 0.9265], ["Ca", 0.6209, 0.2143, 0.7284], ["Ti", 0.2111, 0.8177, 0.6252], ["Ca", 0.0234, 0.3817, 0.7269], ["Ca", 0.5602, 0.0758, 0.9246], ["Ti", 0.6095, 0.3925, 0.6773], ["O", 0.7175, 0.8732, 0.6357], ["O", 0.6939, 0.3177, 0.9612], ["Ca", 0.8957, 0.6087, 0.7657], ["Ti", 0.1276, 0.285, 0.6587], ["Ti", 0.3564, 0.2547, 0.8158], ["O", 0.5422, 0.9848, 0.9649], ["O", 0.3559, 0.346, 0.8458], ["N", 0.7981, 0.4224, 0.6817], ["N", 0.9531, 0.1013, 0.8764], ["O", 0.324, 0.9294, 0.92], ["N", 0.5011, 0.7299, 0.7829], ["O", 0.9397, 0.6097, 0.8086], ["O", 0.9894, 0.3033, 0.6813], ["N", 0.3737, 0.6649, 0.9586], ["O", 0.1379, 0.7332, 0.8663], ["Ca", 0.392, 0.5532, 0.8255], ["O", 0.6713, 0.1024, 0.6851], ["Ca", 0.4889, 0.6762, 0.8964], ["Ti", 0.7743, 0.7641, 0.6086], ["O", 0.2298, 0.1126, 0.8854], ["Ca", 0.3284, 0.9664, 0.8791], ["Ca", 0.1018, 0.8106, 0.8246], ["O", 0.1963, 0.8771, 0.5918], ["Ca", 0.3323, 0.1125, 0.6636], ["N", 0.3039, 0.4831, 0.7363], ["Ca", 0.5473, 0.1689, 0.6144], ["Ca", 0.4349, 0.4185, 0.6168], ["Ca", 0.261, 0.4495, 0.9382], ["Ca", 0.5468, 0.3961, 0.9449], ["O", 0.5703, 0.5248, 0.6949], ["Ti", 0.7541, 0.0166, 0.7052], ["N", 0.3373, 0.8941, 0.7321], ["N", 0.5875, 0.6716, 0.5899], ["Ca", 0.8202, 0.4866, 0.6201], ["O", 0.1601, 0.4704, 0.8451], ["Ti", 0.2306, 0.3698, 0.764], ["Ti", 0.8571, 0.4027, 0.9412], ["N", 0.1923, 0.1943, 0.6805], ["Ti", 0.2262, 0.627, 0.8675], ["Ti", 0.5702, 0.3924, 0.7728], ["Ca", 0.0298, 0.0204, 0.7802], ["Ca", 0.8734, 0.7499, 0.9489], ["Ca", 0.5425, 0.6367, 0.7344], ["O", 0.1107, 0.825, 0.9623], ["Ti", 0.6601, 0.723, 0.7927], ["Ca", 0.4596, 0.8621, 0.8151], ["O", 0.0329, 0.1493, 0.6333], ["N", 0.5385, 0.3342, 0.6448], ["Ca", 0.4435, 0.9025, 0.6913], ["O", 0.1165, 0.4333, 0.7766], ["O", 0.84, 0.6538, 0.592], ["O", 0.3871, 0.9081, 0.6433], ["O", 0.5403, 0.158, 0.8838], ["Ti", 0.6686, 0.2372, 0.7993], ["Ca", 0.7335, 0.5253, 0.8292], ["Ti", 0.8144, 0.2735, 0.6696], ["Ca", 0.6752, 0.7353, 0.6732], ["O", 0.3526, 0.214, 0.962], ["O", 0.5625, 0.0557, 0.7879], ["O", 0.1472, 0.9275, 0.6407], ["Ca", 0.8567, 0.0453, 0.9235]]}, "structure_after_r2scan": {"lattice_angstrom": [[9.567, 5.524, 0.0], [-9.567, 5.524, 0.0], [0.0, 0.0, 50.488]], "sites_fractional": [["Ga", 0.0048, 0.4871, 0.5569], ["Ga", 0.172, 0.8403, 0.5562], ["Ga", 0.9743, 0.9843, 0.5564], ["Ga", 0.1493, 0.3391, 0.5583], ["Ga", 0.3273, 0.667, 0.5584], ["Ga", 0.338, 0.1797, 0.5582], ["Ga", 0.5137, 0.5254, 0.5573], ["Ga", 0.6591, 0.8152, 0.5582], ["Ga", 0.5109, 0.0013, 0.5573], ["Ga", 0.6678, 0.3405, 0.5556], ["Ga", 0.8404, 0.6644, 0.5559], ["Ga", 0.8282, 0.1667, 0.5464], ["N", 0.1641, 0.6673, 0.5442], ["N", 0.343, 0.0101, 0.5448], ["N", 0.1547, 0.1646, 0.5475], ["N", 0.3302, 0.5005, 0.5457], ["N", 0.4974, 0.8279, 0.5445], ["N", 0.5009, 0.3467, 0.5441], ["N", 0.68, 0.6702, 0.5407], ["N", 0.8168, 0.9927, 0.5421], ["N", 0.6629, 0.1709, 0.5418], ["N", 0.8427, 0.4993, 0.5436], ["N", 0.0034, 0.8353, 0.5431], ["N", 0.9948, 0.3275, 0.5384], ["Ga", 0.1664, 0.6669, 0.5052], ["Ga", 0.3352, 0.002, 0.5055], ["Ga", 0.1648, 0.1668, 0.5063], ["Ga", 0.3332, 0.5002, 0.5057], ["Ga", 0.4997, 0.8322, 0.5053], ["Ga", 0.4997, 0.3358, 0.5052], ["Ga", 0.6683, 0.6668, 0.5035], ["Ga", 0.8312, 0.9966, 0.5034], ["Ga", 0.6634, 0.1671, 0.5033], ["Ga", 0.8354, 0.5004, 0.5049], ["Ga", 0.0003, 0.8328, 0.5046], ["Ga", 0.0015, 0.3349, 0.5015], ["N", 0.0, 0.5, 0.4916], ["N", 0.1667, 0.8333, 0.4916], ["N", 0.0, 0.0, 0.4916], ["N", 0.1667, 0.3333, 0.4916], ["N", 0.3333, 0.6667, 0.4916], ["N", 0.3333, 0.1667, 0.4916], ["N", 0.5, 0.5, 0.4916], ["N", 0.6667, 0.8333, 0.4916], ["N", 0.5, 0.0, 0.4916], ["N", 0.6667, 0.3333, 0.4916], ["N", 0.8333, 0.6667, 0.4916], ["N", 0.8333, 0.1667, 0.4916], ["Ga", 0.0, 0.5, 0.4528], ["Ga", 0.1667, 0.8333, 0.4528], ["Ga", 0.0, 0.0, 0.4528], ["Ga", 0.1667, 0.3333, 0.4528], ["Ga", 0.3333, 0.6667, 0.4528], ["Ga", 0.3333, 0.1667, 0.4528], ["Ga", 0.5, 0.5, 0.4528], ["Ga", 0.6667, 0.8333, 0.4528], ["Ga", 0.5, 0.0, 0.4528], ["Ga", 0.6667, 0.3333, 0.4528], ["Ga", 0.8333, 0.6667, 0.4528], ["Ga", 0.8333, 0.1667, 0.4528], ["N", 0.1667, 0.6667, 0.4402], ["N", 0.3333, 1.0, 0.4402], ["N", 0.1667, 0.1667, 0.4402], ["N", 0.3333, 0.5, 0.4402], ["N", 0.5, 0.8333, 0.4402], ["N", 0.5, 0.3333, 0.4402], ["N", 0.6667, 0.6667, 0.4402], ["N", 0.8333, 1.0, 0.4402], ["N", 0.6667, 0.1667, 0.4402], ["N", 0.8333, 0.5, 0.4402], ["N", 0.0, 0.8333, 0.4402], ["N", 1.0, 0.3333, 0.4402], ["Ga", 0.1667, 0.6667, 0.4014], ["Ga", 0.3333, 1.0, 0.4014], ["Ga", 0.1667, 0.1667, 0.4014], ["Ga", 0.3333, 0.5, 0.4014], ["Ga", 0.5, 0.8333, 0.4014], ["Ga", 0.5, 0.3333, 0.4014], ["Ga", 0.6667, 0.6667, 0.4014], ["Ga", 0.8333, 1.0, 0.4014], ["Ga", 0.6667, 0.1667, 0.4014], ["Ga", 0.8333, 0.5, 0.4014], ["Ga", 0.0, 0.8333, 0.4014], ["Ga", 1.0, 0.3333, 0.4014], ["N", 0.0, 0.5, 0.3887], ["N", 0.1667, 0.8333, 0.3887], ["N", 0.0, 0.0, 0.3887], ["N", 0.1667, 0.3333, 0.3887], ["N", 0.3333, 0.6667, 0.3887], ["N", 0.3333, 0.1667, 0.3887], ["N", 0.5, 0.5, 0.3887], ["N", 0.6667, 0.8333, 0.3887], ["N", 0.5, 0.0, 0.3887], ["N", 0.6667, 0.3333, 0.3887], ["N", 0.8333, 0.6667, 0.3887], ["N", 0.8333, 0.1667, 0.3887], ["Ga", 0.0, 0.5, 0.35], ["Ga", 0.1667, 0.8333, 0.35], ["Ga", 0.0, 0.0, 0.35], ["Ga", 0.1667, 0.3333, 0.35], ["Ga", 0.3333, 0.6667, 0.35], ["Ga", 0.3333, 0.1667, 0.35], ["Ga", 0.5, 0.5, 0.35], ["Ga", 0.6667, 0.8333, 0.35], ["Ga", 0.5, 0.0, 0.35], ["Ga", 0.6667, 0.3333, 0.35], ["Ga", 0.8333, 0.6667, 0.35], ["Ga", 0.8333, 0.1667, 0.35], ["N", 0.1667, 0.6667, 0.3373], ["N", 0.3333, 1.0, 0.3373], ["N", 0.1667, 0.1667, 0.3373], ["N", 0.3333, 0.5, 0.3373], ["N", 0.5, 0.8333, 0.3373], ["N", 0.5, 0.3333, 0.3373], ["N", 0.6667, 0.6667, 0.3373], ["N", 0.8333, 1.0, 0.3373], ["N", 0.6667, 0.1667, 0.3373], ["N", 0.8333, 0.5, 0.3373], ["N", 0.0, 0.8333, 0.3373], ["N", 1.0, 0.3333, 0.3373], ["H", 0.3333, 1.0, 0.3171], ["H", 0.1667, 0.1667, 0.3171], ["H", 0.3333, 0.5, 0.3171], ["H", 0.5, 0.8333, 0.3171], ["H", 0.6667, 0.6667, 0.3171], ["H", 0.6667, 0.1667, 0.3171], ["H", 0.8333, 0.5, 0.3171], ["H", 0.0, 0.8333, 0.3171], ["H", 1.0, 0.3333, 0.3171], ["Ga", 0.0061, 0.5008, 0.9991], ["Ga", 0.1543, 0.8341, 0.9977], ["Ga", 0.9988, 0.0185, 0.9989], ["Ga", 0.1488, 0.3092, 0.9989], ["Ga", 0.3368, 0.6626, 0.9958], ["Ga", 0.3387, 0.172, 0.9977], ["Ga", 0.5168, 0.5068, 0.0012], ["Ga", 0.6742, 0.8366, 0.0028], ["Ga", 0.5036, 0.9976, 0.0002], ["Ga", 0.6723, 0.3294, 0.9989], ["Ga", 0.8104, 0.6518, 0.0038], ["Ga", 0.8543, 0.1678, 0.9985], ["N", 0.1703, 0.6713, 0.0102], ["N", 0.3324, 0.9991, 0.0103], ["N", 0.1743, 0.1625, 0.014], ["N", 0.3318, 0.489, 0.0089], ["N", 0.4992, 0.828, 0.0125], ["N", 0.508, 0.3332, 0.0121], ["N", 0.6617, 0.6711, 0.0173], ["N", 0.8331, 0.0014, 0.0152], ["N", 0.6765, 0.1657, 0.0111], ["N", 0.8369, 0.498, 0.012], ["N", 0.9847, 0.8324, 0.0108], ["N", 0.0041, 0.3401, 0.014], ["Ga", 0.168, 0.6677, 0.0499], ["Ga", 0.3329, 0.0002, 0.0501], ["Ga", 0.168, 0.1662, 0.0517], ["Ga", 0.3323, 0.4981, 0.0497], ["Ga", 0.4992, 0.8319, 0.051], ["Ga", 0.5005, 0.3324, 0.051], ["Ga", 0.6657, 0.6675, 0.0542], ["Ga", 0.8337, 0.0006, 0.0525], ["Ga", 0.669, 0.1664, 0.0504], ["Ga", 0.8342, 0.4986, 0.0514], ["Ga", 0.9982, 0.8347, 0.0505], ["Ga", 0.0002, 0.3339, 0.0518], ["N", 0.0, 0.5, 0.0641], ["N", 0.1667, 0.8333, 0.0641], ["N", 0.0, 0.0, 0.0641], ["N", 0.1667, 0.3333, 0.0641], ["N", 0.3333, 0.6667, 0.0641], ["N", 0.3333, 0.1667, 0.0641], ["N", 0.5, 0.5, 0.0641], ["N", 0.6667, 0.8333, 0.0641], ["N", 0.5, 0.0, 0.0641], ["N", 0.6667, 0.3333, 0.0641], ["N", 0.8333, 0.6667, 0.0641], ["N", 0.8333, 0.1667, 0.0641], ["Ga", 0.0, 0.5, 0.1029], ["Ga", 0.1667, 0.8333, 0.1029], ["Ga", 0.0, 0.0, 0.1029], ["Ga", 0.1667, 0.3333, 0.1029], ["Ga", 0.3333, 0.6667, 0.1029], ["Ga", 0.3333, 0.1667, 0.1029], ["Ga", 0.5, 0.5, 0.1029], ["Ga", 0.6667, 0.8333, 0.1029], ["Ga", 0.5, 0.0, 0.1029], ["Ga", 0.6667, 0.3333, 0.1029], ["Ga", 0.8333, 0.6667, 0.1029], ["Ga", 0.8333, 0.1667, 0.1029], ["N", 0.1667, 0.6667, 0.1156], ["N", 0.3333, 1.0, 0.1156], ["N", 0.1667, 0.1667, 0.1156], ["N", 0.3333, 0.5, 0.1156], ["N", 0.5, 0.8333, 0.1156], ["N", 0.5, 0.3333, 0.1156], ["N", 0.6667, 0.6667, 0.1156], ["N", 0.8333, 1.0, 0.1156], ["N", 0.6667, 0.1667, 0.1156], ["N", 0.8333, 0.5, 0.1156], ["N", 0.0, 0.8333, 0.1156], ["N", 1.0, 0.3333, 0.1156], ["Ga", 0.1667, 0.6667, 0.1543], ["Ga", 0.3333, 1.0, 0.1543], ["Ga", 0.1667, 0.1667, 0.1543], ["Ga", 0.3333, 0.5, 0.1543], ["Ga", 0.5, 0.8333, 0.1543], ["Ga", 0.5, 0.3333, 0.1543], ["Ga", 0.6667, 0.6667, 0.1543], ["Ga", 0.8333, 1.0, 0.1543], ["Ga", 0.6667, 0.1667, 0.1543], ["Ga", 0.8333, 0.5, 0.1543], ["Ga", 0.0, 0.8333, 0.1543], ["Ga", 1.0, 0.3333, 0.1543], ["N", 0.0, 0.5, 0.167], ["N", 0.1667, 0.8333, 0.167], ["N", 0.0, 0.0, 0.167], ["N", 0.1667, 0.3333, 0.167], ["N", 0.3333, 0.6667, 0.167], ["N", 0.3333, 0.1667, 0.167], ["N", 0.5, 0.5, 0.167], ["N", 0.6667, 0.8333, 0.167], ["N", 0.5, 0.0, 0.167], ["N", 0.6667, 0.3333, 0.167], ["N", 0.8333, 0.6667, 0.167], ["N", 0.8333, 0.1667, 0.167], ["Ga", 0.0, 0.5, 0.2058], ["Ga", 0.1667, 0.8333, 0.2058], ["Ga", 0.0, 0.0, 0.2058], ["Ga", 0.1667, 0.3333, 0.2058], ["Ga", 0.3333, 0.6667, 0.2058], ["Ga", 0.3333, 0.1667, 0.2058], ["Ga", 0.5, 0.5, 0.2058], ["Ga", 0.6667, 0.8333, 0.2058], ["Ga", 0.5, 0.0, 0.2058], ["Ga", 0.6667, 0.3333, 0.2058], ["Ga", 0.8333, 0.6667, 0.2058], ["Ga", 0.8333, 0.1667, 0.2058], ["N", 0.1667, 0.6667, 0.2184], ["N", 0.3333, 1.0, 0.2184], ["N", 0.1667, 0.1667, 0.2184], ["N", 0.3333, 0.5, 0.2184], ["N", 0.5, 0.8333, 0.2184], ["N", 0.5, 0.3333, 0.2184], ["N", 0.6667, 0.6667, 0.2184], ["N", 0.8333, 1.0, 0.2184], ["N", 0.6667, 0.1667, 0.2184], ["N", 0.8333, 0.5, 0.2184], ["N", 0.0, 0.8333, 0.2184], ["N", 1.0, 0.3333, 0.2184], ["H", 0.3333, 1.0, 0.2386], ["H", 0.1667, 0.1667, 0.2386], ["H", 0.3333, 0.5, 0.2386], ["H", 0.5, 0.8333, 0.2386], ["H", 0.6667, 0.6667, 0.2386], ["H", 0.6667, 0.1667, 0.2386], ["H", 0.8333, 0.5, 0.2386], ["H", 0.0, 0.8333, 0.2386], ["H", 1.0, 0.3333, 0.2386], ["Ca", 0.0443, 0.0429, 0.7162], ["O", 0.3453, 0.2083, 0.5947], ["Ca", 0.2466, 0.6787, 0.7615], ["N", 0.5878, 0.8806, 0.9184], ["Ti", 0.1145, 0.8121, 0.7272], ["Ca", 0.4986, 0.8165, 0.6162], ["O", 0.4782, 0.2412, 0.6967], ["Ca", 0.734, 0.2844, 0.8733], ["N", 0.6325, 0.585, 0.7693], ["Ti", 0.5429, 0.8308, 0.9523], ["O", 0.6012, 0.6677, 0.8289], ["Ca", 0.8186, 0.0882, 0.6135], ["N", 0.7695, 0.9113, 0.7944], ["O", 0.6988, 0.4699, 0.8709], ["N", 0.5026, 0.2963, 0.8105], ["Ca", 0.6361, 0.9645, 0.7639], ["Ti", 0.1614, 0.5238, 0.6157], ["N", 0.2331, 0.4375, 0.6383], ["N", 0.0609, 0.4037, 0.5868], ["O", 0.7729, 0.1455, 0.734], ["O", 0.4106, 0.4466, 0.9129], ["N", 0.3727, 0.7322, 0.8566], ["Ca", 0.7741, 0.9089, 0.8426], ["O", 0.8095, 0.2672, 0.9168], ["Ca", 0.1883, 0.7158, 0.9381], ["O", 0.7601, 0.282, 0.8265], ["O", 0.0799, 0.1957, 0.7501], ["N", 0.0788, 0.6261, 0.6331], ["Ca", 0.1277, 0.0477, 0.6058], ["O", 0.058, 0.8535, 0.6956], ["Ca", 0.9636, 0.9452, 0.6583], ["Ca", 0.2982, 0.0089, 0.7722], ["Ca", 0.1308, 0.3045, 0.8728], ["O", 0.0087, 0.4764, 0.9614], ["O", 0.6701, 0.3434, 0.5909], ["O", 0.8454, 0.956, 0.6933], ["Ca", 0.8887, 0.6697, 0.8863], ["O", 0.7092, 0.8429, 0.9663], ["O", 0.5791, 0.0114, 0.5917], ["Ca", 0.4506, 0.3229, 0.88], ["O", 0.4169, 0.2636, 0.7492], ["N", 0.5798, 0.8579, 0.7149], ["O", 0.1865, 0.0733, 0.8077], ["O", 0.9267, 0.8441, 0.8545], ["Ca", 0.3465, 0.3412, 0.7117], ["Ca", 0.9725, 0.4494, 0.8123], ["O", 0.0314, 0.6196, 0.7347], ["N", 0.0027, 0.1664, 0.9725], ["O", 0.0575, 0.899, 0.7524], ["O", 0.7754, 0.2523, 0.6342], ["O", 0.2319, 0.813, 0.7965], ["O", 0.3267, 0.3786, 0.7911], ["O", 0.8117, 0.7011, 0.6458], ["Ti", 0.0106, 0.9869, 0.8813], ["N", 0.8885, 0.9315, 0.5913], ["Ca", 0.1858, 0.0235, 0.9356], ["O", 0.3012, 0.6728, 0.5956], ["O", 0.6663, 0.5622, 0.9733], ["O", 0.2048, 0.5518, 0.9011], ["N", 0.688, 0.3546, 0.7708], ["Ca", 0.9603, 0.654, 0.6708], ["N", 0.9467, 0.894, 0.9135], ["O", 0.8553, 0.5573, 0.9264], ["Ca", 0.587, 0.2111, 0.7308], ["Ti", 0.2008, 0.817, 0.6258], ["Ca", 0.9898, 0.3804, 0.727], ["Ca", 0.5388, 0.0735, 0.9249], ["Ti", 0.5963, 0.3995, 0.6775], ["O", 0.7038, 0.8663, 0.6349], ["O", 0.6851, 0.3189, 0.9612], ["Ca", 0.8576, 0.6046, 0.7659], ["Ti", 0.1065, 0.2784, 0.6595], ["Ti", 0.3182, 0.2533, 0.8163], ["O", 0.5309, 0.9846, 0.9647], ["O", 0.3167, 0.3451, 0.8461], ["N", 0.7827, 0.4222, 0.6809], ["N", 0.9263, 0.0929, 0.8761], ["O", 0.3044, 0.9256, 0.9197], ["N", 0.4678, 0.7316, 0.7827], ["O", 0.906, 0.6101, 0.8085], ["O", 0.9642, 0.2933, 0.6816], ["N", 0.3591, 0.6634, 0.958], ["O", 0.1073, 0.7324, 0.8666], ["Ca", 0.3566, 0.5528, 0.8255], ["O", 0.6446, 0.0968, 0.6837], ["Ca", 0.4564, 0.6707, 0.8968], ["Ti", 0.765, 0.7625, 0.609], ["O", 0.2076, 0.1077, 0.8847], ["Ca", 0.3082, 0.9635, 0.879], ["Ca", 0.069, 0.8084, 0.825], ["O", 0.1912, 0.878, 0.5921], ["Ca", 0.3232, 0.1193, 0.6649], ["N", 0.2736, 0.4832, 0.7357], ["Ca", 0.5351, 0.1685, 0.6146], ["Ca", 0.4219, 0.4186, 0.6172], ["Ca", 0.2358, 0.4432, 0.9389], ["Ca", 0.5358, 0.3977, 0.9444], ["O", 0.5553, 0.5325, 0.6947], ["Ti", 0.7292, 0.0212, 0.7058], ["N", 0.303, 0.8946, 0.7309], ["N", 0.5794, 0.6662, 0.59], ["Ca", 0.8104, 0.4856, 0.6205], ["O", 0.1243, 0.4706, 0.8449], ["Ti", 0.1971, 0.372, 0.7637], ["Ti", 0.8458, 0.4029, 0.9409], ["N", 0.1765, 0.1944, 0.6813], ["Ti", 0.1943, 0.6254, 0.8677], ["Ti", 0.5306, 0.3907, 0.7739], ["Ca", 0.9961, 0.0215, 0.7808], ["Ca", 0.8595, 0.7493, 0.9491], ["Ca", 0.5136, 0.6417, 0.7353], ["O", 0.0995, 0.8259, 0.9626], ["Ti", 0.6258, 0.7244, 0.7934], ["Ca", 0.4266, 0.8625, 0.815], ["O", 0.0177, 0.1387, 0.6347], ["N", 0.5212, 0.3322, 0.6455], ["Ca", 0.419, 0.894, 0.6915], ["O", 0.087, 0.4409, 0.7762], ["O", 0.8345, 0.655, 0.5924], ["O", 0.3739, 0.8961, 0.6438], ["O", 0.5149, 0.1601, 0.885], ["Ti", 0.6317, 0.2367, 0.8001], ["Ca", 0.7013, 0.5285, 0.8298], ["Ti", 0.7925, 0.2688, 0.6693], ["Ca", 0.6666, 0.7428, 0.6738], ["O", 0.3472, 0.2093, 0.9617], ["O", 0.5278, 0.0564, 0.7875], ["O", 0.1438, 0.9315, 0.6413], ["Ca", 0.8361, 0.0386, 0.9226]]}, "definitions": "The barrier for holes is the channel's valence edge less the insulator's, and that for electrons is the insulator's conduction edge less the channel's. By our own rule, the glass's valence edge passes over one filled level for every 20 anions, which in oxides usually puts it 0.2 to 0.7 eV under the highest, and with nitrogen can put it further. Its conduction edge passes over up to as many empty levels that are spread over fewer than ten atoms.", "run_times": ["r²SCAN and HSE06 on the channel's crystal (4 atoms): 11 s on 16 vCPUs (Intel Xeon).", "melt, quench and vibrations of the glass with PET-MAD, 6 runs (113 atoms): 1,078 to 2,360 s each on 4 vCPUs (AMD EPYC, Intel Xeon).", "r²SCAN relaxation of the glass in the DFT code, 6 runs (113 atoms): 235 to 1,041 s each on 16 vCPUs (Intel Xeon).", "levels of the glass in the DFT code, once with HSE06 and twice with dielectric-dependent PBE0, 6 runs (113 atoms): 518 to 811 s each on 16 vCPUs (Intel Xeon).", "melt and quench of the insulator on the channel with PET-MAD, 10 runs (297 atoms): 573 to 1,589 s each on 16 vCPUs (AMD EPYC, Intel Xeon).", "r²SCAN relaxation of the stack in the DFT code, 10 runs (387 atoms): 512 to 1,452 s each on 16 vCPUs (Intel Xeon)."]}